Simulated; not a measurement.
{"series": "Re on C's site in different crystals", "what_changes": "the host, in order of its band gap", "about": "These values are gathered from the members' own records, and the series may have further members that aren't given here. A pair of members is compared in the methods that have both. The methods disagree on it if two put it in opposite orders, each by more than any stated margin, and it's otherwise too close to tell if one is within that margin. Signs are counted likewise. A percentage is null where the mean size is within the margin. Agreement between methods doesn't show that they're right.", "quantities": [{"quantity": "the donor level, at which it stops being positive, in eV below the conduction-band bottom", "methods_and_checks": ["Each member is one guest atom in a supercell at one k-point, corrected for the cell's size, and usually by a larger cell in r²SCAN, which in narrow gaps has four. With VASP its structures were searched for in PBEsol and relaxed in r²SCAN, with rVV10 where that is named. The hybrids HSE06 and DD-RSH-CAM, in our DFT code, start mainly from those and from each other's, and r²SCAN's levels are set against HSE06's band edges, so the three aren't independent. Spin–orbit coupling is left out. Where an element has several sites, members may be on different ones. A value that isn't settled is left out, and the members' own records have further doubts. On 104 measured levels r²SCAN was 14% of the gap off on average, which passed our mark. It missed on 3d metals on a site and in Ge. On 105 measured levels HSE06 was 13% of the gap off on average, which passed our mark. It missed on 3d metals on a site, on interstitials and in Ge. On 98 measured levels DD-RSH-CAM was 16% of the gap off on average, which passed our mark. It missed on 3d metals on a site, on interstitials, in Ge, on single acceptors, on interstitial hydrogen and on 3d metals. The tests of the method as it's run here weren't blind: the calculation, and our rules for which values count, were refined after results on those cases had been seen, though nothing was fitted to them. In earlier blind tests against measurement, all three passed our mark on hydrogen and missed it on single donors, and r²SCAN passed it on 3d metals and missed it on single acceptors. A level in the gap is never negative, so the tally of signs says nothing here."], "members": [{"member": "SiC (F-43m)", "r²SCAN": 0.3, "HSE06": 0.46, "DD-RSH-CAM": 0.51}, {"member": "SiC (P6_3mc)", "r²SCAN": 1.21, "HSE06": 1.37, "DD-RSH-CAM": 1.41}, {"member": "C (Fd-3m)", "note": "It was also given starting structures that our other runs suggested, which other members may have lacked.", "r²SCAN": 3.55, "HSE06": 3.76, "DD-RSH-CAM": 3.85}, {"member": "Si2CN4 (Aea2)", "note": "It is (+1/−1) in DD-RSH-CAM.", "r²SCAN": 3.55, "HSE06": 3.47, "DD-RSH-CAM": 4.09}], "agreement": {"margin": 0.05, "all methods": {"on_each_member's_sign": {"agree": 4, "disagree": 0}, "on_each_pair's_order": {"agree": 5, "disagree": 1}}, "HSE06 against r²SCAN": {"on_each_member's_sign": {"agree": 4, "disagree": 0}, "on_each_pair's_order": {"agree": 5, "disagree": 0, "too_close_to_tell": 1}, "mean_difference": 0.113, "mean_absolute_difference_as_percent_of_the_mean_size": 7.1, "mean_absolute_difference_in_changes_between_members_as_percent_of_their_mean_size": 7.2}, "DD-RSH-CAM against r²SCAN": {"on_each_member's_sign": {"agree": 4, "disagree": 0}, "on_each_pair's_order": {"agree": 5, "disagree": 0, "too_close_to_tell": 1}, "mean_difference": 0.313, "mean_absolute_difference_as_percent_of_the_mean_size": 14.5, "mean_absolute_difference_in_changes_between_members_as_percent_of_their_mean_size": 9.2}}}, {"quantity": "the acceptor level, at which it turns negative, in eV above the valence-band top", "methods_and_checks": ["Each member is one guest atom in a supercell at one k-point, corrected for the cell's size, and usually by a larger cell in r²SCAN, which in narrow gaps has four. With VASP its structures were searched for in PBEsol and relaxed in r²SCAN, with rVV10 where that is named. The hybrids HSE06 and DD-RSH-CAM, in our DFT code, start mainly from those and from each other's, and r²SCAN's levels are set against HSE06's band edges, so the three aren't independent. Spin–orbit coupling is left out. Where an element has several sites, members may be on different ones. A value that isn't settled is left out, and the members' own records have further doubts. On 104 measured levels r²SCAN was 14% of the gap off on average, which passed our mark. It missed on 3d metals on a site and in Ge. On 105 measured levels HSE06 was 13% of the gap off on average, which passed our mark. It missed on 3d metals on a site, on interstitials and in Ge. On 98 measured levels DD-RSH-CAM was 16% of the gap off on average, which passed our mark. It missed on 3d metals on a site, on interstitials, in Ge, on single acceptors, on interstitial hydrogen and on 3d metals. The tests of the method as it's run here weren't blind: the calculation, and our rules for which values count, were refined after results on those cases had been seen, though nothing was fitted to them. In earlier blind tests against measurement, all three passed our mark on hydrogen and missed it on single donors, and r²SCAN passed it on 3d metals and missed it on single acceptors. A level in the gap is never negative, so the tally of signs says nothing here."], "members": [{"member": "SiC (F-43m)", "note": "None is counted, though there may be one, in each method."}, {"member": "SiC (P6_3mc)", "r²SCAN": 2.54, "HSE06": 2.39, "DD-RSH-CAM": 2.54}, {"member": "C (Fd-3m)", "note": "It was also given starting structures that our other runs suggested, which other members may have lacked.", "r²SCAN": 3.28, "HSE06": 3.21, "DD-RSH-CAM": 3.32}, {"member": "Si2CN4 (Aea2)", "note": "It is (+1/−1) in DD-RSH-CAM.", "r²SCAN": 2.66, "HSE06": 2.53, "DD-RSH-CAM": 3.37}], "agreement": {"margin": 0.05, "all methods": {"on_each_member's_sign": {"agree": 3, "disagree": 0}, "on_each_pair's_order": {"agree": 2, "disagree": 0, "too_close_to_tell": 1}}, "HSE06 against r²SCAN": {"on_each_member's_sign": {"agree": 3, "disagree": 0}, "on_each_pair's_order": {"agree": 3, "disagree": 0}, "mean_difference": -0.117, "mean_absolute_difference_as_percent_of_the_mean_size": 4.1, "mean_absolute_difference_in_changes_between_members_as_percent_of_their_mean_size": 10.8}, "DD-RSH-CAM against r²SCAN": {"on_each_member's_sign": {"agree": 3, "disagree": 0}, "on_each_pair's_order": {"agree": 2, "disagree": 0, "too_close_to_tell": 1}, "mean_difference": 0.25, "mean_absolute_difference_as_percent_of_the_mean_size": 8.8, "mean_absolute_difference_in_changes_between_members_as_percent_of_their_mean_size": 95.9}}}, {"quantity": "formation energy from the elements at 0 K, with the Fermi level in mid-gap, in eV", "methods_and_checks": ["The guest comes from its element at 0 K, and any atom that it replaces returns to its own, so no compound limits their chemical potentials. The Fermi level is in the middle of HSE06's gap, and each method has its own lowest charge there. The elements have r²SCAN's structures and magnetic orders in each method, but for weak moments and moves worth under 0.05 eV, and any change that r²SCAN found in a larger supercell is added in each. Unless it's noted otherwise, the r²SCAN and rev-vdW-DF2 values are VASP's, shifted by our DFT code's difference from it on single points in r²SCAN. The HSE06 value comes from the same code and supercells as its levels, with no dispersion forces. The rev-vdW-DF2 value comes from single points in VASP on r²SCAN's structures and spins, at each charge within 0.5 eV of the lowest in r²SCAN. HSE06's and rev-vdW-DF2's formation energies haven't been checked against measurements."], "members": [{"member": "SiC (F-43m)", "note": "HSE06's value rests on elemental Re, and a hybrid is poorly suited to a metal with partly filled d bands.", "r²SCAN": 7.41, "HSE06": 7.22, "rev-vdW-DF2": 7.42}, {"member": "SiC (P6_3mc)", "note": "HSE06's value rests on elemental Re, and a hybrid is poorly suited to a metal with partly filled d bands.", "r²SCAN": 7.94, "HSE06": 7.75, "rev-vdW-DF2": 7.99}, {"member": "C (Fd-3m)", "note": "HSE06's value rests on elemental Re, and a hybrid is poorly suited to a metal with partly filled d bands. The shift of VASP's values is 0.41 eV downwards. It was also given starting structures that our other runs suggested, which other members may have lacked.", "r²SCAN": 12.64, "HSE06": 12.51, "rev-vdW-DF2": 12.89}, {"member": "Si2CN4 (Aea2)", "note": "HSE06's value rests on elemental Re, and a hybrid is poorly suited to a metal with partly filled d bands.", "r²SCAN": 3.74, "HSE06": 3.88, "rev-vdW-DF2": 3.68}], "agreement": {"margin": 0.1, "all methods": {"on_each_member's_sign": {"agree": 4, "disagree": 0}, "on_each_pair's_order": {"agree": 6, "disagree": 0}}, "HSE06 against r²SCAN": {"on_each_member's_sign": {"agree": 4, "disagree": 0}, "on_each_pair's_order": {"agree": 6, "disagree": 0}, "mean_difference": -0.0925, "mean_absolute_difference_as_percent_of_the_mean_size": 2.0, "mean_absolute_difference_in_changes_between_members_as_percent_of_their_mean_size": 3.9}, "rev-vdW-DF2 against r²SCAN": {"on_each_member's_sign": {"agree": 4, "disagree": 0}, "on_each_pair's_order": {"agree": 6, "disagree": 0}, "mean_difference": 0.0625, "mean_absolute_difference_as_percent_of_the_mean_size": 1.2, "mean_absolute_difference_in_changes_between_members_as_percent_of_their_mean_size": 3.6}}}]}